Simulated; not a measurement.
{"formula": "MnCrSe4", "space_group": "P2/m", "property": "band gap", "method": {"name": "HSE06, without phonons or spin–orbit coupling", "program": "dft", "known_error": "In our tests HSE06 left no gap in two magnets that are measured to have one of about 1 eV or more."}, "notes": ["The calculation keeps the crystal's symmetry, so it could miss a gap that needs orbitals or charges to order, or atoms to pair.", "The remaining notes are on the crystal's structure and ground state.", "Without a U, r²SCAN+rVV10 can turn an insulating sulfide or selenide with moments into a metal, as r²SCAN did GaV₄S₈ in our tests, though most such metals had no gap in HSE06 either.", "r²SCAN+rVV10 can give a metal moments that are too large, or that the real one lacks, and can choose the wrong order."], "values": {"band_gap_eV": 0.0}, "structure": {"cell": {"a": 5.651, "b": 3.551, "c": 6.134, "beta": 90.24}, "sites": [["Mn", "1a", 0, 0, 0], ["Cr", "1f", 0, 0.5, 0.5], ["Se", "2m", 0.2512, 0, 0.3331], ["Se", "2n", 0.247, 0.5, 0.8366]], "relaxed_in": "r²SCAN+rVV10", "starting_structure": "a calculated one from the Alexandria database"}, "ground_state": {"method": "r²SCAN+rVV10", "program": "dft", "energy_above_hull_meV_per_atom": 1, "band_gap_eV": 0.0, "magnetic_order": "ferromagnetic"}, "notes_on_the_results": {"notes": ["Neither spin has a gap at the Fermi level in HSE06."]}, "run_times": {"this_property": ["HSE06 single point with band energies, 2 runs (6 atoms, 128 k-points, bands at 5 k-points, spin-polarised): 2.8 to 4.0 min each on 16 vCPUs (AMD EPYC).", "PBEsol+U single point, 6 runs (6 atoms, 24 k-points, spin-polarised): 7 to 10 s each on 4 vCPUs (AMD EPYC), summing to 48 s.", "PBEsol+U search for the lowest filling of the orbitals (6 atoms, 24 k-points, spin-polarised, light settings): 47 s on 4 vCPUs (AMD EPYC).", "Together these used 1.9 vCPU-hours."]}}